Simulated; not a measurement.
{"formula": "Zr6MoRh5", "space_group": "Cmmm", "property": "optical response and colour of a metal", "method": {"name": "r²SCAN", "program": "dft", "known_error": "In our tests on 21 metals, its reflectance near 633 nm missed the measured one by 4 percentage points in the median, but by 19 to 28 in copper, TiN and AuAl₂, and in an earlier test by 38 in VN."}, "notes": ["The spectrum is that of independent particles, without local fields or spin–orbit coupling. The free electrons' damping isn't calculated, but taken as 0.1 eV. The transitions between bands are smeared by 0.1 eV, and their lifetimes, which would smooth peaks and dips, are left out.", "A reflectance is a flat surface's at normal incidence, and the colour is that of its mirror reflection in daylight. They and ε are means over polarisations. The film is free-standing and has that mean ε, and the sunlight is AM1.5G. The sphere is far smaller than the wavelength, and a value for a range is a mean over photon energy. The dip is the lowest clear local minimum from 390 to 750 nm, and its place is only rough.", "The lowest plasmon is taken as the first energy at which ε₁ rises through zero with an ε₂ under 2, or under 5 if that zero is sharp. The strongest peak of energy loss can lie far higher. Over 8 eV ε₁ often grazes zero, so the plasmon can be many eV wide, and another zero could have counted. Its energy hasn't been tested against measurement."], "values": {"unscreened_plasma_energy_of_free_electrons_eV": 4.28, "least_unscreened_plasma_energy_over_polarisations_eV": 4.12, "polarisation_of_plasmon_and_onset": "none, as they are those of the mean ε", "lowest_plasmon_eV": 11.49, "interband_onset_eV": null, "reflectance_percent": {"450 nm": 46, "550 nm": 52, "633 nm": 55, "650 nm": 55}, "permittivity_at_633_nm": {"ε1": -1.0, "ε2": 21}, "dip_in_reflectance": {"wavelength_nm": 440, "reflectance_percent": 46}, "interband_ε2": {"0.5 eV": 79, "0.75 eV": 43, "1 eV": 33, "1.25 eV": 31, "1.5 eV": 24, "2 eV": 20, "3 eV": 16, "5 eV": 14}, "plasmonic_quality_−ε1/ε2_at_633_nm": 0.05, "colour_CIELAB": {"L*": 77, "a*": 1, "b*": 6, "C*": 6}, "sunlight_absorbed_by_an_opaque_piece_percent": 40, "daylight_through_a_10_nm_film_percent": 25, "width_of_hyperbolic_range_eV": 0.0, "absorption_of_a_small_sphere_in_water_um2_per_um3": {"400 to 700 nm": 14, "700 to 1350 nm": 5.2}, "mean_interband_ε2_from_800_to_2500_nm": 38}, "structure": {"cell": {"a": 4.631, "b": 13.894, "c": 6.614}, "sites": [["Zr", "4k", 0, 0, 0.2498], ["Zr", "8n", 0, 0.3338, 0.2509], ["Mo", "2b", 0.5, 0, 0], ["Rh", "2c", 0.5, 0, 0.5], ["Rh", "4i", 0, 0.1682, 0], ["Rh", "4j", 0, 0.1671, 0.5]], "relaxed_in": "r²SCAN", "starting_structure": "a calculated one from the Alexandria database"}, "ground_state": {"method": "r²SCAN", "program": "dft", "energy_above_hull_meV_per_atom": 23, "magnetic_order": "none"}, "notes_on_the_results": {"notes": ["The free electrons' plasma energy is 4.28 eV (4.2 along a, 4.1 along b and 4.5 along c). The mean ε₁ first rises through zero at 2.31 eV, but with an ε₂ of 17 that is too damped to count as a plasmon. The lowest zero that is sharp, or has little loss, is the plasmon at 11.49 eV.", "The mean ε₂ of the transitions between bands is already over 1 at 0.3 eV, the lowest energy that is looked at, so no onset is given. A clear window, in which it stays under 1 just above the plasmon, is looked for only where the plasmon lies under 5 eV.", "At 633 nm, depending on the polarisation, it reflects 56% along a, 55% along b and 53% along c, a contrast of 3 points.", "The absorption of a small sphere of it in water has no strong, clear peak between 0.5 and 5 eV, but rises to 38 μm² per μm³ by 5 eV. The sphere's plasmon needs ε₁ near −3.5 and a small ε₂.", "From 3.63 eV to 4.11 eV, ε₁ is negative for one polarisation and positive for another, and that is the widest of several such stretches. But to count as hyperbolic it has to be larger in size than ε₂ in both, and no such range is 0.05 eV wide. Within that stretch it comes nearest at 3.84 eV, where ε is 2.5 + 17i along a, 1.4 + 17i along b and −1.1 + 16i along c."]}, "run_times": {"this_property": ["r²SCAN single point with independent-particle optics (12 atoms, 320 k-points, 80-point k-mesh for the optics, 211 bands, k·p interpolation between the k-points): 3.0 min on 4 vCPUs (AMD EPYC)."]}}